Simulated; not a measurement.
{"formula": "Na5Cu3(PO4)4", "space_group": "P-1", "property": "magnetic ground state among collinear orders", "method": {"name": "r²SCAN", "program": "dft", "known_error": "On oxides and halides that come out as metals without a U in our tests, it told rightly whether a magnet has a net moment or is an antiferromagnet in 25 of 44, and gave moments to 32 of 38 that have no magnetic order. Its competing phases and elements may have used any of our builds. Put on one zero, their energies agreed within 0.13 meV per atom in nine of ten, but about one magnetic run in fifty ended in another state."}, "notes": ["The moments are spins alone, and a site's is that within a sphere whose radius is about 0.4 of its atom's shortest bond.", "A label such as Cu1 counts that element's sites, in the structure's order.", "Without a U, r²SCAN can turn an insulating oxide or halide with moments into a metal.", "r²SCAN can give a metal moments that are too large, or that the real one lacks, and can choose the wrong order."], "caution": "Some of these results are doubtful; see the notes after them.", "values": {"magnetic_order": "ferrimagnetic", "kind_of_order_is_decided_in_this_method": false, "net_moment_μB_per_formula_unit": 2.0, "magnetisation_T": 0.071, "site_moments_μB": {"Cu1": -0.68, "Cu2": 0.85, "O1": 0.12, "O2": 0.07, "O3": -0.06, "O5": 0.09, "O7": 0.06, "O8": 0.11}, "spin_polarisation_at_fermi_level_percent": -100, "whole_band_gap_of_the_insulating_spin_eV": 1.67, "list_of_orders": [{"order": "spins opposed in all of the Cu1–Cu2 pairs at 3.42 Å, none of the Cu2–Cu2 pairs at 4.60 Å and all at 6.70 Å", "energy_meV_per_magnetic_atom": -8.5}, {"order": "spins opposed in all of the Cu1–Cu2 pairs at 3.42 Å, all of the Cu2–Cu2 pairs at 4.60 Å and all at 6.70 Å", "energy_meV_per_magnetic_atom": -8.5}, {"order": "the ground state's order (spins opposed in all of the Cu1–Cu2 pairs at 3.42 Å, none of the Cu2–Cu2 pairs at 4.60 Å and none at 6.70 Å)", "energy_meV_per_magnetic_atom": -8.3}, {"order": "parallel spins", "energy_meV_per_magnetic_atom": 0}]}, "structure": {"cell": {"a": 4.885, "b": 8.62, "c": 9.262, "alpha": 62.64, "beta": 91.59, "gamma": 74.99}, "sites": [["Na", "1a", 0, 0, 0], ["Na", "2i", 0.3, 0.4593, 0.2642], ["Na", "2i", 0.3327, 0.3497, 0.6414], ["Cu", "1f", 0.5, 0, 0.5], ["Cu", "2i", 0.1536, 0.7558, 0.8003], ["P", "2i", 0.069, 0.8184, 0.4339], ["P", "2i", 0.2809, 0.3145, 0.971], ["O", "2i", 0.0296, 0.7006, 0.0118], ["O", "2i", 0.0281, 0.9882, 0.2657], ["O", "2i", 0.2207, 0.197, 0.5048], ["O", "2i", 0.2077, 0.6455, 0.4226], ["O", "2i", 0.2414, 0.5131, 0.8254], ["O", "2i", 0.2547, 0.8343, 0.5653], ["O", "2i", 0.4513, 0.1872, 0.9142], ["O", "2i", 0.4158, 0.2816, 0.139]], "relaxed_in": "r²SCAN", "starting_structure": "a calculated one from the Materials Project"}, "ground_state": {"method": "r²SCAN", "program": "dft", "energy_above_hull_meV_per_atom": 22}, "notes_on_the_results": {"notes": ["By their coarse meshes of k-points, the list's energies can be several meV off.", "The polarisation is averaged over about 0.1 eV, and is negative since it favours the minority spin.", "The magnetic order is undecided, since the lowest states are too close to rank with confidence. One of them has opposed spins and no net moment, and the values are for another. Spins are opposed in all of the Cu1–Cu2 pairs at 3.43 Å and in all at 3.61 Å.", "No state is clearly lower than this one, of those found from 18 collinear starts. The list's distances and energies, per Cu, are from rougher runs with fewer k-points, on the structure relaxed from parallel spins. With the two compared states relaxed and with the full k-points, this state lies 8.8 meV per Cu below parallel spins. The order that is lowest in the list has no final run to set against this one, so the pattern of the opposed spins is in doubt. The list leaves out further states, from −7.7 up.", "The ground state's Fermi level lies about 0.4 eV below a gap of about 0.7 eV, with 1 hole between them for every 28 atoms. It is a half-metal, with its gap in the majority spin."]}}